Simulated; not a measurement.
{"formula": "ZrO2", "space_group": "P2_1/c", "property": "a calculation that gave no result", "of": {"calculation": "a search for hops in a learned potential", "settings": {"ion": "O", "by": "interstitial"}}, "method": {"name": "a search for hops in a learned potential, for the crystal as relaxed in r²SCAN", "program": "UPET 0.3.1, and the DFT code"}, "notes": ["The remaining notes are on the crystal's structure and ground state.", "The gap in r²SCAN is typically 20 to 30% too narrow, by our tests."], "structure": {"cell": {"a": 5.154, "b": 5.226, "c": 5.332, "beta": 99.41}, "sites": [["Zr", "4e", 0.2239, 0.0422, 0.2903], ["O", "4e", 0.0503, 0.7428, 0.5224], ["O", "4e", 0.4313, 0.1673, 0.6551]], "relaxed_in": "r²SCAN", "starting_structure": "a measured one from the Crystallography Open Database"}, "ground_state": {"method": "r²SCAN", "program": "dft", "energy_above_hull_meV_per_atom": 0, "magnetic_order": "none"}, "notes_on_the_results": {"notes": ["No barrier is given for interstitial O, since the search in the learned potential failed to reach the saddle of a hop that may decide the barrier, and a second search, in PET-OMat, gave no sound path either. So DFT had no sound path to calculate. The search ran in the learned potential PET-MAD, in a supercell of 48 atoms that repeats every 8.6 Å, with the crystal's lattice held. The interstitial and its saddles were then relaxed again in a cell of 288 atoms (16.0 Å), whose energies are given. The potential has no notion of charge. The interstitial is at (0.37, 0.43, 0.24), with 3 Zr at 2.20 to 2.41 Å and 1 O at 1.48 Å. Energies are counted from the interstitial's lowest form. The lowest hops are one in which 2 atoms move together, by 2.35 and 0.78 Å, with its saddle at 1.20 eV in the smaller cell; one in which 2 atoms move together, by 3.44 and 2.35 Å, at 1.37 eV in the smaller cell. A saddle that is given only for the smaller cell couldn't be followed into the larger. Of 40 candidate hops, 2 were followed to a saddle. As the potential relaxes them, without DFT, the hops that it followed to a saddle cross the crystal along b at 1.20 eV, which is at best an upper limit. That figure doesn't count as a value. Halfway along, and roughly relaxed by the potential in the smaller cell, one hop whose saddle wasn't reached lies at 0.16 eV. The search broke down there, so that is no result. Every barrier, place, length and energy here, but the perfect crystal's, comes from structures that the learned potential relaxed and DFT didn't. Fixed settings of the search for hops, unless a run says otherwise: BFGS relaxes the defect's forms to 0.015 eV/Å or for 150 steps, whichever comes first. A band starts with 5 to 9 images between its ends, and has springs of 1 eV/Å² and the improved tangent. FIRE moves it to 0.3 eV/Å or for 25 steps, and then, with its top image climbing and looser limits for the others, to 0.04 eV/Å or for 80 steps. A band that passes a resting place is split there. A top image that hasn't settled is then moved on its own, by BFGS. A hop is given up if its ends relax to other places, if over 0.12 eV/Å is left on its top image, or if an atom jumps over 2.2 Å between images. In a larger cell BFGS relaxes each form and saddle to 0.01 eV/Å or for 110 steps, with a saddle kept from moving along its band. Any band still running 120 minutes into the search is stopped, and so is any relaxation at 180 minutes. Within one search, any second potential only recalculates the energies, with no atom moved, and its figures aren't given here.", "In hindsight, the atoms don't move in step in the hops whose moves are 2.35 and 0.78 Å; and 3.44 and 2.35 Å, though they're said to move together. At the top of each path, at least one of them has under a third of the fastest one's pace, for the length of its move."]}, "run_times": {"this_calculation": ["The learned potential PET-MAD, relaxations and nudged elastic bands for an interstitial's hops (49 atoms, at least 2 paths, minima and saddles relaxed again with 289 atoms): 2.0 h on 16 vCPUs (AMD EPYC).", "The learned potential PET-OMat, relaxations and nudged elastic bands for an interstitial's hops (49 atoms, at least 11 paths, minima and saddles relaxed again with 289 atoms): 39 min on 16 vCPUs (Intel Xeon).", "Together these used 43 vCPU-hours."]}}